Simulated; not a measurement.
{"material": "amorphous SiO₂/largely crystalline HfO₂ with an oxide layer of 75% Ti and 25% C", "family": "dipole layers between amorphous silica and largely crystalline hafnia", "design": {"dopant": "Ti", "codopant": "C", "share": 25}, "added_cations_1e14_per_cm2": {"C": 1.81, "Ti": 5.44}, "method": "Learned potentials made this structure. NEP89 quenched the two films, and PET-MAD relaxed them, and then, with every mass set to 25 u, melted the middle of the stack at 5000 K, held it at 3200 K for 4.5 ps, cooled it to 1400 K in 9 ps and then to 100 K, and relaxed it. r²SCAN at 500 eV (PAW, Γ point, dipole correction) then relaxed it for up to 12 steps, towards 0.12 eV/Å. Atoms tagged 0 stayed where the potentials put them, and those tagged 2 moved as one body. The undoped stacks' and crystalline oxides' values were calculated beforehand in the DFT code, with the same PAW files. A threshold shift is the vacuum step of a blank, which is the same stack with a layer of HfO₂, less this stack's. In trials with C alone, no chain of bonds joined the silica to the hafnia in 12 of 16 cells. The shift of such a cell is that of two separate faces with the oxide between them, and not of a bonded gate stack. About half of the carbon was free CO₂.", "check_against_measurements": "This method missed its check: for six elements, differences between mean shifts were 0.32 V off, where 0.25 was allowed and predicting no change gives 0.44. That supports a large change's direction, and not its size. The other quantities are unchecked. No measured shift was compared for C. Measured with Ti alone, in other stacks: about +0.25 V for 1 nm of its oxide (Maeng et al., Applied Physics Letters 96, 082905, 2010).", "limits": "There is no silicon channel, gate metal or fixed charge, and the layer was put at the interface by hand. The potentials have no explicit long-range electrostatics. PET-MAD's energies favour large dipoles more than r²SCAN's do, so it probably exaggerates differences between layers. The slab's free faces can set its gap. The melt's height is fixed by an assumed volume for each oxide, which the added thickness mostly repeats.", "note": "This is one small glass. Its step scatters from glass to glass by 0.6 to 1.2 V, depending on the layer, so only the mean of many is a prediction. A state's shares are as the DFT code divides it among the atoms, and another division would give other shares.", "zero_of_the_shifts": "The blank only adds HfO₂ to HfO₂, which should shift nothing, yet its vacuum step lies 0.26 ± 0.05 V from that of the stack with no layer, for an unknown cause. So the zero of these shifts is unsure by about that much, and those from the blank were mostly more negative than the measured ones. This layer's mean shift is negative from the blank and positive from the stack with no layer, so the calculation doesn't show which way it moves a threshold.", "threshold_shift_of_all_cells_V": {"mean": -0.143, "standard_error": 0.059, "cells": 124, "mean_from_the_stack_with_no_layer": 0.131}, "r2SCAN": {"vacuum_step_hafnia_less_silica_eV": -1.433, "slab_gap_eV": 3.112, "highest_filled_state_shares": {"O": 0.95, "Si": 0.0, "Hf": 0.05, "Ti": 0.0, "C": 0.0}, "lowest_empty_state_shares": {"O": 0.2, "Si": 0.0, "Hf": 0.04, "Ti": 0.73, "C": 0.02}, "threshold_shift_V": 0.011, "largest_force_left_eV_per_angstrom": 0.115, "dopants": {"C": {"effective_coordination_number": 2.49, "oxygen_bond_angstrom": 1.22, "share_of_its_oxygens_on_Si": 0.0, "share_of_its_oxygens_on_Hf": 0.4}, "Ti": {"effective_coordination_number": 4.33, "oxygen_bond_angstrom": 1.875, "share_of_its_oxygens_on_Si": 0.27, "share_of_its_oxygens_on_Hf": 0.65}}, "Si_O_Si_bridges": 43, "oxygens_on_one_Si": 10, "O_O_bonds": 0}, "structure_from_the_learned_potentials": {"cell_angstrom": [10.5, 10.5, 29.0], "elements": "O O Si O O O O O O Si Si O Si Si Si O O O Si O O O Si O O O Si Si O O Si O O O Si O Si O O Si O O O O O Si O Si O Si Si O O Si Si Si O O O O O Si O O O O Si Si O O O O Hf Hf O Hf O O Hf O Hf O O Hf Hf O Hf O Hf O O O O O O Hf O O O O O Hf O Hf O O Hf Hf O O Hf O O O O O O O O O Hf O O O O Hf O O Hf Hf Hf O O Hf O Hf Hf O O O O O Hf O O O Ti O Ti O O Ti O O C O O O O O O O C Ti O Ti Ti O", "tags": "100001000111110101000100000111101001000111011101100111001001000100101010111212121111222121222211111122111121212122212122121122121111222222221122111111111111111111111111", "positions_angstrom": [[5.448, 4.348, 10.045], [2.27, 1.735, 8.266], [4.449, 5.534, 6.068], [8.019, 7.15, 5.075], [8.524, 3.012, 6.3], [10.357, 5.212, 10.347], [5.318, 6.712, 5.327], [0.569, 9.319, 8.516], [6.514, 10.289, 7.566], [3.017, 0.813, 9.381], [2.406, 7.537, 11.843], [5.962, 8.605, 9.803], [1.518, 2.1, 11.634], [3.231, 9.226, 16.417], [6.81, 8.898, 8.383], [9.58, 1.297, 14.872], [5.598, 1.404, 5.703], [8.332, 9.038, 8.972], [6.651, 0.181, 5.968], [6.735, 7.722, 7.273], [9.37, 0.597, 7.719], [5.448, 2.427, 11.846], [8.494, 4.187, 7.412], [1.124, 5.967, 8.191], [9.398, 8.479, 6.766], [2.342, 7.92, 7.044], [1.857, 1.486, 6.678], [9.916, 3.673, 10.01], [4.523, 1.28, 9.656], [2.291, 6.072, 12.593], [8.308, 1.512, 11.176], [7.057, 4.287, 8.113], [4.466, 4.847, 12.295], [2.818, 5.676, 5.974], [5.484, 4.293, 8.458], [2.452, 3.282, 12.229], [4.62, 2.615, 6.2], [8.17, 0.663, 5.531], [8.886, 5.684, 6.996], [5.35, 8.691, 11.364], [3.071, 7.679, 16.913], [6.143, 8.199, 12.72], [1.88, 10.378, 6.446], [3.899, 7.935, 11.358], [0.64, 2.75, 10.458], [1.248, 5.908, 9.8], [4.791, 5.529, 7.663], [2.922, 4.775, 11.854], [6.947, 10.418, 15.138], [1.972, 9.331, 7.679], [1.638, 6.504, 6.724], [8.63, 3.058, 10.772], [0.749, 1.652, 13.026], [5.66, 4.019, 11.614], [9.27, 1.555, 6.396], [6.573, 7.714, 5.653], [1.464, 7.358, 10.505], [0.367, 1.914, 6.119], [4.869, 4.063, 5.468], [7.035, 1.02, 10.323], [4.868, 2.918, 7.802], [9.285, 6.987, 6.114], [3.149, 9.836, 8.671], [8.059, 1.406, 12.794], [9.59, 3.572, 8.44], [6.321, 9.27, 5.181], [5.516, 1.117, 10.897], [9.541, 9.507, 8.022], [2.29, 0.898, 10.852], [3.066, 2.214, 5.881], [2.534, 5.002, 10.268], [0.346, 6.641, 5.723], [6.726, 1.991, 19.021], [8.212, 4.82, 19.736], [1.821, 8.559, 12.931], [3.066, 0.754, 22.387], [6.797, 0.512, 20.363], [8.316, 9.846, 21.909], [6.136, 4.511, 16.5], [6.565, 7.441, 23.922], [10.136, 1.732, 18.504], [8.701, 2.904, 19.371], [6.593, 2.619, 17.122], [6.625, 7.165, 18.291], [10.066, 6.002, 22.399], [3.062, 4.627, 23.872], [8.319, 3.337, 23.495], [7.652, 5.296, 17.815], [4.817, 8.588, 23.493], [8.378, 7.905, 18.939], [1.317, 7.118, 22.106], [4.815, 1.872, 22.102], [4.816, 7.12, 22.104], [3.064, 9.878, 23.855], [0.664, 8.187, 18.74], [8.189, 9.677, 19.704], [3.259, 8.663, 19.922], [3.076, 2.367, 16.586], [4.164, 4.108, 15.733], [1.153, 2.764, 19.303], [10.064, 7.44, 23.921], [3.066, 6.001, 22.399], [10.12, 2.713, 16.753], [1.498, 4.676, 19.736], [1.334, 5.294, 17.895], [10.098, 5.466, 20.203], [6.565, 6.004, 22.396], [2.979, 1.672, 18.496], [10.07, 2.187, 23.915], [3.585, 10.15, 17.692], [8.316, 8.591, 23.494], [8.253, 0.613, 17.998], [8.321, 4.596, 21.916], [1.32, 1.871, 22.097], [1.312, 9.843, 21.908], [7.2, 3.101, 14.864], [6.568, 9.883, 23.865], [7.028, 4.513, 12.299], [4.822, 9.844, 21.909], [10.071, 4.63, 23.873], [1.449, 9.637, 19.771], [3.066, 2.184, 23.922], [5.137, 5.543, 18.043], [3.553, 3.551, 19.248], [4.812, 4.594, 21.916], [4.816, 3.337, 23.497], [6.037, 8.895, 19.227], [6.567, 4.63, 23.867], [6.076, 8.717, 14.738], [7.828, 1.437, 15.872], [1.245, 7.087, 17.24], [6.877, 5.583, 14.989], [8.315, 7.12, 22.104], [10.068, 0.752, 22.389], [6.566, 2.19, 23.918], [1.316, 8.587, 23.493], [6.566, 0.755, 22.39], [3.069, 7.438, 23.925], [10.066, 9.881, 23.864], [8.318, 1.871, 22.102], [2.037, 3.664, 15.145], [2.94, 0.623, 20.294], [1.319, 3.336, 23.495], [1.316, 4.592, 21.914], [1.763, 9.597, 15.727], [9.8, 9.359, 13.779], [9.69, 0.521, 13.06], [3.136, 5.801, 20.301], [0.216, 2.857, 15.009], [6.571, 6.084, 20.236], [5.119, 10.279, 11.695], [4.549, 9.841, 19.771], [4.911, 1.2, 18.912], [6.291, 3.672, 19.888], [3.104, 3.401, 15.819], [9.697, 4.059, 14.27], [4.286, 9.249, 15.181], [8.94, 7.771, 11.283], [9.601, 0.518, 11.17], [0.417, 7.211, 15.422], [9.978, 0.192, 20.133], [6.454, 7.783, 16.425], [8.892, 7.103, 12.212], [7.842, 4.51, 13.924], [1.225, 0.486, 18.247], [4.722, 4.832, 19.763], [0.832, 8.65, 14.461], [8.866, 6.438, 13.173]]}, "structure_after_r2SCAN": {"cell_angstrom": [10.5, 10.5, 29.0], "elements": "O O Si O O O O O O Si Si O Si Si Si O O O Si O O O Si O O O Si Si O O Si O O O Si O Si O O Si O O O O O Si O Si O Si Si O O Si Si Si O O O O O Si O O O O Si Si O O O O Hf Hf O Hf O O Hf O Hf O O Hf Hf O Hf O Hf O O O O O O Hf O O O O O Hf O Hf O O Hf Hf O O Hf O O O O O O O O O Hf O O O O Hf O O Hf Hf Hf O O Hf O Hf Hf O O O O O Hf O O O Ti O Ti O O Ti O O C O O O O O O O C Ti O Ti Ti O", "tags": "100001000111110101000100000111101001000111011101100111001001000100101010111212121111222121222211111122111121212122212122121122121111222222221122111111111111111111111111", "positions_angstrom": [[5.394, 4.336, 10.036], [2.27, 1.735, 8.266], [4.449, 5.534, 6.068], [8.019, 7.15, 5.075], [8.524, 3.012, 6.3], [10.372, 5.195, 10.356], [5.318, 6.712, 5.327], [0.569, 9.319, 8.516], [6.514, 10.289, 7.566], [3.016, 0.808, 9.369], [2.422, 7.532, 11.778], [5.946, 8.578, 9.749], [1.517, 2.084, 11.585], [3.18, 9.151, 16.177], [6.81, 8.898, 8.383], [9.588, 1.071, 14.65], [5.598, 1.404, 5.703], [8.328, 9.046, 8.969], [6.651, 0.181, 5.968], [6.735, 7.722, 7.273], [9.37, 0.597, 7.719], [5.448, 2.395, 11.834], [8.494, 4.187, 7.412], [1.124, 5.967, 8.191], [9.398, 8.479, 6.766], [2.342, 7.92, 7.044], [1.857, 1.486, 6.678], [9.93, 3.664, 10.0], [4.508, 1.293, 9.643], [2.306, 6.086, 12.569], [8.308, 1.471, 11.036], [7.057, 4.287, 8.113], [4.452, 4.801, 12.312], [2.818, 5.676, 5.974], [5.484, 4.293, 8.458], [2.414, 3.276, 12.216], [4.62, 2.615, 6.2], [8.17, 0.663, 5.531], [8.886, 5.684, 6.996], [5.358, 8.661, 11.294], [3.075, 7.584, 16.622], [6.182, 8.125, 12.595], [1.88, 10.378, 6.446], [3.911, 7.908, 11.287], [0.664, 2.736, 10.396], [1.253, 5.89, 9.79], [4.791, 5.529, 7.663], [2.913, 4.764, 11.851], [6.994, 10.331, 14.999], [1.972, 9.331, 7.679], [1.638, 6.504, 6.724], [8.659, 3.041, 10.774], [0.708, 1.571, 12.919], [5.629, 3.986, 11.589], [9.27, 1.555, 6.396], [6.573, 7.714, 5.653], [1.456, 7.349, 10.468], [0.367, 1.914, 6.119], [4.869, 4.063, 5.468], [7.007, 1.057, 10.189], [4.868, 2.918, 7.802], [9.285, 6.987, 6.114], [3.149, 9.836, 8.671], [8.031, 1.25, 12.636], [9.59, 3.572, 8.44], [6.321, 9.27, 5.181], [5.524, 1.106, 10.857], [9.541, 9.507, 8.022], [2.297, 0.874, 10.839], [3.066, 2.214, 5.881], [2.543, 4.994, 10.261], [0.346, 6.641, 5.723], [6.608, 1.853, 18.784], [8.104, 4.67, 19.49], [1.842, 8.596, 12.82], [2.938, 0.594, 22.121], [6.668, 0.352, 20.102], [8.188, 9.686, 21.643], [6.08, 4.355, 16.26], [6.436, 7.281, 23.656], [10.021, 1.569, 18.306], [8.58, 2.761, 19.143], [6.474, 2.46, 16.889], [6.517, 7.027, 18.052], [9.937, 5.842, 22.133], [2.934, 4.468, 23.606], [8.191, 3.177, 23.229], [7.553, 5.137, 17.571], [4.689, 8.429, 23.227], [8.266, 7.749, 18.706], [1.189, 6.958, 21.84], [4.686, 1.713, 21.836], [4.688, 6.96, 21.838], [2.935, 9.718, 23.589], [0.602, 8.039, 18.419], [8.061, 9.526, 19.448], [3.143, 8.531, 19.646], [3.063, 2.157, 16.319], [4.1, 3.938, 15.489], [1.039, 2.646, 19.022], [9.936, 7.28, 23.655], [2.938, 5.841, 22.133], [9.845, 2.48, 16.511], [1.388, 4.554, 19.466], [1.281, 5.154, 17.618], [9.986, 5.325, 19.928], [6.437, 5.844, 22.13], [2.86, 1.548, 18.255], [9.941, 2.027, 23.649], [3.493, 10.042, 17.489], [8.188, 8.432, 23.228], [8.155, 0.468, 17.778], [8.193, 4.436, 21.65], [1.192, 1.712, 21.831], [1.183, 9.684, 21.642], [7.229, 3.029, 14.695], [6.44, 9.724, 23.599], [7.025, 4.502, 12.182], [4.693, 9.685, 21.643], [9.942, 4.47, 23.607], [1.334, 9.481, 19.503], [2.938, 2.024, 23.656], [5.038, 5.402, 17.776], [3.43, 3.432, 18.96], [4.683, 4.434, 21.65], [4.687, 3.177, 23.231], [5.925, 8.754, 18.96], [6.438, 4.471, 23.601], [6.05, 8.692, 14.575], [7.871, 1.361, 15.719], [1.259, 6.947, 16.953], [6.877, 5.495, 14.821], [8.186, 6.961, 21.838], [9.94, 0.593, 22.123], [6.438, 2.03, 23.652], [1.188, 8.428, 23.227], [6.438, 0.595, 22.124], [2.94, 7.278, 23.659], [9.937, 9.722, 23.598], [8.189, 1.712, 21.836], [1.957, 3.501, 14.985], [2.796, 0.473, 20.03], [1.19, 3.176, 23.229], [1.188, 4.432, 21.648], [1.687, 9.513, 15.54], [9.705, 9.183, 13.523], [9.66, 0.364, 12.85], [3.023, 5.666, 20.032], [0.166, 2.659, 14.797], [6.442, 5.939, 19.974], [5.165, 10.25, 11.642], [4.435, 9.716, 19.488], [4.782, 1.094, 18.717], [6.166, 3.525, 19.646], [3.056, 3.218, 15.595], [9.725, 3.905, 14.062], [4.258, 9.276, 14.972], [8.823, 7.613, 11.112], [9.597, 0.482, 10.961], [0.382, 7.081, 15.173], [9.864, 0.038, 19.88], [6.37, 7.676, 16.201], [8.858, 6.977, 12.066], [7.87, 4.452, 13.782], [1.109, 0.346, 17.99], [4.612, 4.698, 19.496], [0.752, 8.57, 14.28], [8.933, 6.336, 13.044]]}, "run_times": ["melt and quench of 2 cells with the learned potential PET-MAD, 64 runs (168 atoms): 2,254 to 6,858 s each on 4 vCPUs (AMD EPYC, Intel Xeon).", "r²SCAN relaxation, 124 runs (168 atoms): 97 to 1,110 s each on 16 vCPUs (AMD EPYC, Intel Xeon).", "HSE06 single point, 4 runs (168 atoms): 434 to 783 s each on 16 vCPUs (AMD EPYC, Intel Xeon)."]}